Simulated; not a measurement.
{"formula": "Ti5InGa2", "space_group": "I4/mcm", "property": "magnetic ground state among collinear orders", "method": {"name": "r²SCAN", "program": "dft", "known_error": "On metals with no moment on V to Ni or in an f shell in our tests, it told rightly whether a magnet has a net moment or is an antiferromagnet in 4 of 7, gave moments to 7 of 18 that have no magnetic order, and made weak magnets' moments several times too large. Its competing phases and elements may have used any of our builds. Put on one zero, their energies agreed within 0.13 meV per atom in nine of ten, but about one magnetic run in fifty ended in another state."}, "notes": ["The moments are spins alone, and a site's is that within a sphere whose radius is about 0.4 of its atom's shortest bond.", "A label such as Ti2 counts that element's sites, in the structure's order.", "r²SCAN can give a metal moments that are too large, or that the real one lacks, and can choose the wrong order."], "caution": "Some of these results are doubtful; see the notes after them.", "values": {"magnetic_order": "antiferromagnetic", "kind_of_order_is_decided_in_this_method": true, "net_moment_μB_per_formula_unit": 0.0, "site_moments_μB": {"Ti2": [0.77, -0.77]}, "list_of_orders": [{"order": "parallel spins", "energy_meV_per_magnetic_atom": 0}, {"order": "the ground state's order (spins opposed in none of the Ti2–Ti2 pairs at 2.87 Å, none at 3.15 Å and all at 3.18 Å)", "energy_meV_per_magnetic_atom": 0.1}, {"order": "spins opposed in none of the Ti2–Ti2 pairs at 2.87 Å, 1/4 of the Ti1–Ti2 pairs at 3.15 Å, half of the Ti2–Ti2 pairs at 3.15 Å and half at 3.18 Å", "energy_meV_per_magnetic_atom": 11.1}, {"order": "spins opposed in all of the Ti2–Ti2 pairs at 2.87 Å, none of the Ti1–Ti2 pairs at 3.15 Å, none of the Ti2–Ti2 pairs at 3.15 Å and all at 3.18 Å (0.3 to 1.0 μB on Ti)", "energy_meV_per_magnetic_atom": 63}]}, "structure": {"cell": {"a": 6.932, "c": 11.63}, "sites": [["Ti", "4c", 0, 0, 0], ["Ti", "16l", 0.16, 0.66, 0.1501], ["In", "4a", 0, 0, 0.25], ["Ga", "8h", 0.3612, 0.8612, 0]], "relaxed_in": "r²SCAN", "starting_structure": "a calculated one from the Alexandria database"}, "ground_state": {"method": "r²SCAN", "program": "dft", "energy_above_hull_meV_per_atom": 66}, "notes_on_the_results": {"notes": ["By their coarse meshes of k-points, the list's energies can be several meV off.", "Spins are parallel out to 3.14 Å, and opposed in all of the Ti2–Ti2 pairs at 3.21 Å and in none at 3.49 Å.", "This is the lowest state found from 65 collinear starts. The list's distances and energies, per magnetic atom, are from rougher runs with fewer k-points, on the structure relaxed from parallel spins. With the two compared states relaxed and with the full k-points, this state lies 5.2 meV per magnetic atom below parallel spins. The list leaves out further states, from +23 up. The atoms that count as magnetic here are 4/5 of the Ti."]}}